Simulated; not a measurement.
{"formula": "Tl2Ac2US6", "space_group": "C2/m", "property": "relaxed structure and formation energy", "method": {"name": "r²SCAN+rVV10", "program": "dft", "known_error": "On compounds of Pa to Cm in our tests, with or without rVV10, it missed over 50 measured formation enthalpies by 0.07 to 0.08 eV per atom and 147 volumes by 2.2% on average."}, "notes": ["A learned potential took the relaxation's first steps, and DFT finished it. No distortion of lower symmetry was looked for, except any that an order of spins or orbitals brings, so the crystal may be unstable against one.", "The values with spin–orbit coupling rest on a further run, with no atom moved and the spins started along c. All the others leave it out. With Pa to Cm we haven't tested the coupling's effect on the formation energy against measurement, and it can differ much between functionals and between programs.", "The hull is built from a list of measured and predicted phases of these elements, in the same method. Most of those were relaxed by a learned potential and then loosely by DFT, which in a few left the potential's cell as it was.", "In our tests the cohesive energies of Th to Cm missed by up to 1 eV per atom.", "Without spin–orbit coupling, which lowers free atoms of Tl, Pb, Bi and Po, the cohesive energy is too high.", "A label such as S1 counts that element's sites, in the structure's order.", "The formation energy is relative to hcp Tl, fcc Ac, α-U and orthorhombic S₈.", "Our list of phases has no other structure of this formula, so none was compared.", "A partly filled 5f shell has several states in r²SCAN, and a calculation can end in one that is up to 0.1 eV per atom above the lowest, with another gap and another ranking of the magnetic orders.", "The moments on uranium are the spins alone, without the orbital moment, which opposes the spin and is usually as large or larger. The real moments on uranium, and their order, may be quite different, or they may vanish.", "Actinium and uranium have no stable isotopes, so this crystal is radioactive.", "Its gap is called direct or indirect in the zone of the magnetic cell, which is twice as large as the crystal's primitive cell and folds its bands. r²SCAN puts the filled 5f levels of uranium too high and the empty ones too low, so the real gap may be much wider than r²SCAN's.", "With spin–orbit coupling a gap in r²SCAN+rVV10 is usually too narrow, so it needn't be nearer the real one than the gap without.", "r²SCAN+rVV10 can choose the wrong magnetic order, or give one to a crystal that really has none."], "caution": "Some of these results are doubtful; see the notes after them.", "values": {"formation_energy_eV_per_atom": -1.699, "energy_above_hull_meV_per_atom": 124, "cohesive_energy_eV_per_atom": 5.05, "band_gap_eV": 0.91, "gap_is_direct": true, "least_direct_gap_eV": 0.91, "density_g_per_cm3": 6.16, "volume_Å3_per_atom": 31.7, "magnetic_order": "antiferromagnetic", "kind_of_order_is_decided_in_this_method": false, "net_moment_μB_per_formula_unit": 0.0, "formation_energy_with_spin_orbit_eV_per_atom": -1.67, "band_gap_with_spin_orbit_eV": 0.8, "dimensions_of_bonding": 3, "is_polar": false, "nearest_neighbours_Å": {"U–S": 2.72, "Ac–S": 2.96, "Tl–S": 3.18}, "neighbours": {"Tl": "6 S (2 at 3.18, 2 at 3.23 and 2 at 3.40 Å) [TlS₆ octahedron, angles 76 to 100°]", "Ac": "6 S (2 at 2.96, 2 at 2.99 and 2 at 3.01 Å) [AcS₆ octahedron, angles 78 to 99°]", "U": "6 S (2 at 2.72 and 4 at 2.74 Å) [US₆ octahedron, angles 86 to 94°]", "S1": "1 U at 2.72 Å, 2 Ac at 3.01 Å and 2 Tl at 3.18 Å", "S2": "1 U at 2.74 Å, 2 Ac at 2.96 and 2.99 Å and 2 Tl at 3.23 and 3.40 Å"}, "lowest_mixture_of_other_formulas": [{"formula": "Ac2US5", "space_group": "Pnma", "share_of_atoms": 0.397, "formation_energy_eV_per_atom": -2.349, "structure_is_by_analogy": true}, {"formula": "Tl4US4", "space_group": "C2/m", "share_of_atoms": 0.372, "formation_energy_eV_per_atom": -0.938, "structure_is_from": "Alexandria"}, {"formula": "TlAc5S8", "space_group": "I-4", "share_of_atoms": 0.231, "formation_energy_eV_per_atom": -2.343, "structure_is_by_analogy": true}], "energy_above_that_mixture_meV_per_atom": 124}, "structure": {"cell": {"a": 7.501, "b": 12.874, "c": 7.646, "beta": 109.16}, "sites": [["Tl", "4g", 0, 0.1682, 0], ["Ac", "4h", 0, 0.3344, 0.5], ["U", "2c", 0, 0, 0.5], ["S", "4i", 0.2318, 0, 0.2904], ["S", "8j", 0.2215, 0.1559, 0.7032]], "relaxed_in": "r²SCAN+rVV10", "before_relaxation": {"source": "a calculated one from the Alexandria database", "space_group": "C2/m", "cell": {"a": 7.526, "b": 12.848, "c": 7.829, "beta": 108.36}, "sites": [["Tl", "4g", 0, 0.1653, 0], ["Ac", "4h", 0, 0.3346, 0.5], ["U", "2c", 0, 0, 0.5], ["S", "4i", 0.2337, 0, 0.296], ["S", "8j", 0.2182, 0.1552, 0.6972]]}}, "notes_on_the_results": {"notes": ["Through its 6 S, Tl shares edges with 3 Tl, 4 Ac and 2 U, and corners with 4 Ac and 2 U. Through its 6 S, Ac shares edges with 4 Tl, 3 Ac and 3 U, and corners with 4 Tl. Through its 6 S, U shares edges with 4 Tl and 6 Ac, and corners with 4 Tl.", "The magnetic order is undecided, since the lowest states are too close to rank with confidence. The spins lie 7.4 Å or more apart and hardly couple, so they would be paramagnetic at all but the lowest temperatures.", "The gap depends on the order: in r²SCAN+rVV10 and on the same k-points, another state, with a net moment of 2.0 μB per formula unit, has a gap that is 0.08 eV narrower.", "In its magnetic order, a distortion strains the crystal by up to 0.2%, which is averaged out in the structure that is given.", "Spin–orbit coupling changes the gap by at most a third, and on average narrows the direct gaps by under a third of the least one, so the bands are taken not to be inverted by it."]}, "run_times": {"relaxation_and_ground_state": ["The learned potential PET-OMat, first guess at the structure, which DFT may not use (11 atoms): 7 s on 4 vCPUs (Intel Xeon).", "r²SCAN+rVV10 single point, 7 runs (11 atoms): from 23 s (32 k-points, light settings) to 96 s (3×3×3 k-mesh, spin-polarised) on 4 vCPUs (Intel Xeon), summing to 7.2 min.", "r²SCAN+rVV10 single point, 7 runs (spin-polarised): from 18 s (22 atoms, 21 k-points, light settings) to 5.1 min (22 atoms, 20 k-points, light settings) on 16 vCPUs, summing to 11 min.", "r²SCAN+rVV10 relaxation, 4 runs (spin-polarised): from 2.3 min (11 atoms, 5×5×5 k-mesh, 2 steps) to 23 min (22 atoms, 90 k-points, 2 steps) on 16 vCPUs (Intel Xeon), summing to 32 min.", "r²SCAN+rVV10 relaxation (22 atoms, 90 k-points, spin-polarised, 5 steps): 40 min on 32 vCPUs (Intel Xeon).", "r²SCAN+rVV10 relaxation, with its SCF unconverged (22 atoms, 90 k-points, spin-polarised): 8.4 min on 16 vCPUs (Intel Xeon).", "r²SCAN+rVV10 single point with band energies, 4 runs (22 atoms, spin-polarised): from 8.3 min (24 k-points, bands at 13 k-points) to 29 min (90 k-points, bands at 15 k-points) on 16 vCPUs (Intel Xeon), summing to 81 min.", "r²SCAN+rVV10+SOC single point with band energies, 2 runs (22 atoms, 24 k-points): 37 min (bands at 13 k-points) and 66 min (with a search for the band edges over many further k-points) on 32 vCPUs (Intel Xeon).", "Together these used 112 vCPU-hours."]}}